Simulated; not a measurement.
{"series": "XPS lines: Ti in place of the oxide's cation at the interface, for monoclinic HfO₂ between electrodes, by the electrode", "what_changes": "the electrode. The atom with the hole differs too, as each member says", "about": "These values are gathered from the members' own records, and the series may have further members that aren't given here. A pair of members is compared in the methods that have both. The methods disagree on it if two put it in opposite orders, each by more than any stated margin, and it's otherwise too close to tell if one is within that margin. Signs are counted likewise. A percentage is null where the mean size is within the margin. Agreement between methods doesn't show that they're right.", "quantities": [{"quantity": "the change that the defect makes in an atom's O 1s binding energy, in eV", "methods_and_checks": ["XPS binding energies by ΔSCF in VASP 6.6.1, with plane waves to 420 eV and PAW potentials, in the meta-GGA r²SCAN, the meta-GGA LAK and the GGA PBEsol, each self-consistent. A binding energy is the total energy with one core electron taken from one atom, less the ground state's, with the atoms held. The valence electrons relax about the hole. The hole is spherical and has no spin, and the other core electrons are frozen, so there are no multiplets, spin–orbit splittings, satellites or widths. The structures were relaxed beforehand in our DFT code's r²SCAN. The runs have the one k-point (¼, ¼, 0), 0.2 eV of Gaussian smearing and no spin. The electron goes to the Fermi level, so the cell stays neutral. The hole's periodic images are removed by this study's own model of a Gaussian charge between grounded plates, with the oxide's calculated optical permittivity. The metal's electrons screen the hole, partly on its own atom, whose gain is counted in the bands within about 1 eV of the Fermi level. Holes are made only in the metal and within about 5.5 Å of it, since in so small a cell a further one and its images can pull the oxide's conduction band down to the Fermi level. The defect has the lowest form that a search found near its site, from starts that were built by rule or proposed by learned potentials. It's named as it was built, and its bonds show what it became. Only a few of the added and near atoms have a hole. Most near ones were picked for a bond to an added atom or for the largest change of their potential in our DFT code, so they aren't typical. The Fermi level sets its charge. Its own images are removed by that model too, with the static permittivity and a charge that is fitted to the far atoms' levels. Each binding energy is calculated as a difference from the same line in a gas, and put on an absolute scale by the measured O 1s at 539.9 eV in H₂O (as given in Huang, J. Chem. Theory Comput., 20, 7990, 2024). A shift uses no measured value. Against measurements, this study's HSE06 values (r²SCAN's at metals) were off on average by 0.32 eV (28.4%) in 55 shifts of atoms at interfaces or defects (with the right sign in 50 of the 51 of 0.3 eV or more), 0.33 eV (12.1%) in 16 shifts between layers (with the right sign in 16 of the 16 of 0.3 eV or more) and 0.42 eV (42% of a typical shift of 1 eV) in 38 lines counted from another element's or from a metal's Fermi level. Our marks are 25% with nine right signs in ten for each of the first two groups, and 0.5 eV for the third. By those, the first misses. Without GeO₂'s values, whose miss led us to change Ge's PAW file, the first group was 0.29 eV (26.6%) off, and the first misses. 49 more measured values have no calculated one. A measured peak's assignment to a bonding is itself often inferred, and some were measured on another shell, as Ga's and Ge's 3d. Of the shifts in the first two groups, O's 12 were 0.50 eV (32.1%) off. As a test of the frozen core, HSE06's shifts between gas molecules were set against all-electron ΔSCF in PySCF: O 1s was, on average over 15 shifts, 0.02 eV (1%) off. Each value is one atom's, in one small model, and atoms of one bonding differ by a few tenths of an eV in a glass. The core is frozen but for the hole."], "members": [{"member": "Mo(110) with 5.6 more O per nm², on the oxide's (010) face: Ti in place of Hf (built at Hf91), 3.2 Å into the monoclinic HfO₂(010) from the electrode's outer plane at interface 1: O247, bonded to the added Ti, with bonds to one Hf, one Mo and one Ti", "r²SCAN": -0.02, "LAK": -0.01, "PBEsol": -0.03}, {"member": "Mo(110) with 5.6 more O per nm², on the oxide's (010) face: Ti in place of Hf (built at Hf91), 3.2 Å into the monoclinic HfO₂(010) from the electrode's outer plane at interface 1: O97, bonded to the added Ti, with bonds to three Hf and one Ti", "r²SCAN": -0.31, "LAK": -0.3, "PBEsol": -0.3}, {"member": "TiN(001) with 3.7 more O per nm², on the oxide's (010) face: Ti in place of Hf (built at Hf131), 3.2 Å into the monoclinic HfO₂(010) from the electrode's outer plane at interface 1: O127, bonded to the added Ti, with bonds to two Ti and one Hf", "r²SCAN": -0.56, "LAK": -0.57, "PBEsol": -0.54}, {"member": "TiN(001) with 3.7 more O per nm², on the oxide's (010) face: Ti in place of Hf (built at Hf131), 3.2 Å into the monoclinic HfO₂(010) from the electrode's outer plane at interface 1: O143, bonded to the added Ti, with bonds to three Hf and one Ti", "r²SCAN": 0.06, "LAK": 0.05, "PBEsol": 0.06}, {"member": "TiN(001) with 7.5 more O per nm², on the oxide's (010) face: Ti in place of Hf (built at Hf130), 2.9 Å into the monoclinic HfO₂(010) from the electrode's outer plane at interface 1: O126, bonded to the added Ti, with bonds to two Ti and one Hf", "r²SCAN": 0.05, "LAK": 0.04, "PBEsol": 0.05}, {"member": "TiN(001) with 7.5 more O per nm², on the oxide's (010) face: Ti in place of Hf (built at Hf130), 2.9 Å into the monoclinic HfO₂(010) from the electrode's outer plane at interface 1: O149, 2.7 Å from the defect's centre, with bonds to three Hf", "r²SCAN": -0.26, "LAK": -0.26, "PBEsol": -0.28}, {"member": "TiN(001), on the oxide's (010) face: Ti in place of Hf (built at Hf136), 3.3 Å into the monoclinic HfO₂(010) from the electrode's outer plane at interface 1: O140, bonded to the added Ti, with bonds to one Hf and one Ti", "note": "With the defect, 6 bonds beyond the defect's own atoms have formed or broken, so the changes include a rearrangement of the stack.", "r²SCAN": 0.17, "LAK": 0.12, "PBEsol": 0.21}], "agreement": {"margin": 0.1, "all methods": {"on_each_member's_sign": {"agree": 4, "disagree": 0, "too_close_to_tell": 3}, "on_each_pair's_order": {"agree": 15, "disagree": 0, "too_close_to_tell": 6}}, "LAK against r²SCAN": {"on_each_member's_sign": {"agree": 4, "disagree": 0, "too_close_to_tell": 3}, "on_each_pair's_order": {"agree": 15, "disagree": 0, "too_close_to_tell": 6}, "mean_difference": -0.00857, "mean_absolute_difference_as_percent_of_the_mean_size": 7.0, "mean_absolute_difference_in_changes_between_members_as_percent_of_their_mean_size": 7.1}, "PBEsol against r²SCAN": {"on_each_member's_sign": {"agree": 4, "disagree": 0, "too_close_to_tell": 3}, "on_each_pair's_order": {"agree": 17, "disagree": 0, "too_close_to_tell": 4}, "mean_difference": 0.00571, "mean_absolute_difference_as_percent_of_the_mean_size": 7.0, "mean_absolute_difference_in_changes_between_members_as_percent_of_their_mean_size": 7.7}}}, {"quantity": "the added atom's Ti 2p₃/₂ binding energy from the Fermi level, in eV", "methods_and_checks": ["XPS binding energies by ΔSCF in VASP 6.6.1, with plane waves to 420 eV and PAW potentials, in the meta-GGA r²SCAN, the meta-GGA LAK and the GGA PBEsol, each self-consistent. A binding energy is the total energy with one core electron taken from one atom, less the ground state's, with the atoms held. The valence electrons relax about the hole. The hole is spherical and has no spin, and the other core electrons are frozen, so there are no multiplets, spin–orbit splittings, satellites or widths. The structures were relaxed beforehand in our DFT code's r²SCAN. The runs have the one k-point (¼, ¼, 0), 0.2 eV of Gaussian smearing and no spin. The electron goes to the Fermi level, so the cell stays neutral. The hole's periodic images are removed by this study's own model of a Gaussian charge between grounded plates, with the oxide's calculated optical permittivity. The metal's electrons screen the hole, partly on its own atom, whose gain is counted in the bands within about 1 eV of the Fermi level. Holes are made only in the metal and within about 5.5 Å of it, since in so small a cell a further one and its images can pull the oxide's conduction band down to the Fermi level. The defect has the lowest form that a search found near its site, from starts that were built by rule or proposed by learned potentials. It's named as it was built, and its bonds show what it became. Only a few of the added and near atoms have a hole. Most near ones were picked for a bond to an added atom or for the largest change of their potential in our DFT code, so they aren't typical. The Fermi level sets its charge. Its own images are removed by that model too, with the static permittivity and a charge that is fitted to the far atoms' levels. Each binding energy is calculated as a difference from the same line in a gas, and put on an absolute scale by the measured Ti 2p₃/₂ at 465.4 eV in TiCl₄ (as given in Kahk, Faraday Discuss., 236, 364, 2022). A shift uses no measured value. Against measurements, this study's HSE06 values (r²SCAN's at metals) were off on average by 0.32 eV (28.4%) in 55 shifts of atoms at interfaces or defects (with the right sign in 50 of the 51 of 0.3 eV or more), 0.33 eV (12.1%) in 16 shifts between layers (with the right sign in 16 of the 16 of 0.3 eV or more) and 0.42 eV (42% of a typical shift of 1 eV) in 38 lines counted from another element's or from a metal's Fermi level. Our marks are 25% with nine right signs in ten for each of the first two groups, and 0.5 eV for the third. By those, the first misses. Without GeO₂'s values, whose miss led us to change Ge's PAW file, the first group was 0.29 eV (26.6%) off, and the first misses. 49 more measured values have no calculated one. A measured peak's assignment to a bonding is itself often inferred, and some were measured on another shell, as Ga's and Ge's 3d. As a test of the frozen core, HSE06's shifts between gas molecules were set against all-electron ΔSCF in PySCF: Ti 2p was, in one shift, 0.29 eV (7%) too large. Each value is one atom's, in one small model, and atoms of one bonding differ by a few tenths of an eV in a glass. The core is frozen but for the hole."], "members": [{"member": "Mo(110) with 5.6 more O per nm², on the oxide's (010) face: Ti in place of Hf (built at Hf91), 3.2 Å into the monoclinic HfO₂(010) from the electrode's outer plane at interface 1: Ti256, added, with bonds to seven O", "note": "In r²SCAN, LAK and PBEsol the hole on Ti256 with the defect takes much of an electron from the metal, so its line is a well-screened state's, up to about 1 eV under the poorly screened one.", "r²SCAN": 456.7, "LAK": 456.66, "PBEsol": 456.93}, {"member": "TiN(001) with 3.7 more O per nm², on the oxide's (010) face: Ti in place of Hf (built at Hf131), 3.2 Å into the monoclinic HfO₂(010) from the electrode's outer plane at interface 1: Ti297, added, with bonds to six O", "note": "In r²SCAN, LAK and PBEsol the hole on Ti297 with the defect takes much of an electron from the metal, so its line is a well-screened state's, up to about 1 eV under the poorly screened one.", "r²SCAN": 456.8, "LAK": 456.72, "PBEsol": 457.01}, {"member": "TiN(001) with 7.5 more O per nm², on the oxide's (010) face: Ti in place of Hf (built at Hf130), 2.9 Å into the monoclinic HfO₂(010) from the electrode's outer plane at interface 1: Ti305, added, with bonds to six O", "note": "In r²SCAN, LAK and PBEsol the hole on Ti305 with the defect takes much of an electron from the metal, so its line is a well-screened state's, up to about 1 eV under the poorly screened one.", "r²SCAN": 456.97, "LAK": 456.91, "PBEsol": 457.15}, {"member": "TiN(001), on the oxide's (010) face: Ti in place of Hf (built at Hf136), 3.3 Å into the monoclinic HfO₂(010) from the electrode's outer plane at interface 1: Ti289, added, with bonds to five O", "note": "With the defect, 6 bonds beyond the defect's own atoms have formed or broken, so the changes include a rearrangement of the stack. In r²SCAN and LAK the hole on Ti289 with the defect takes much of an electron from the metal, so its line is a well-screened state's, up to about 1 eV under the poorly screened one.", "r²SCAN": 456.48, "LAK": 456.35}], "agreement": {"margin": 0.1, "all methods": {"on_each_member's_sign": {"agree": 4, "disagree": 0}, "on_each_pair's_order": {"agree": 5, "disagree": 0, "too_close_to_tell": 1}}, "LAK against r²SCAN": {"on_each_member's_sign": {"agree": 4, "disagree": 0}, "on_each_pair's_order": {"agree": 5, "disagree": 0, "too_close_to_tell": 1}, "mean_difference": -0.0775, "mean_absolute_difference_as_percent_of_the_mean_size": 0.0, "mean_absolute_difference_in_changes_between_members_as_percent_of_their_mean_size": 18.5}, "PBEsol against r²SCAN": {"on_each_member's_sign": {"agree": 3, "disagree": 0}, "on_each_pair's_order": {"agree": 2, "disagree": 0, "too_close_to_tell": 1}, "mean_difference": 0.207, "mean_absolute_difference_as_percent_of_the_mean_size": 0.0, "mean_absolute_difference_in_changes_between_members_as_percent_of_their_mean_size": 18.5}}}]}